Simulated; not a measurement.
{"formula": "C12H14Cl2O4", "space_group": "C2/c", "property": "refractive index and optical absorption", "method": {"name": "r²SCAN+rVV10 by independent particles, moved to HSE06's gap, without excitons, local fields, phonons or spin–orbit coupling", "program": "dft", "known_error": "In our tests on three crystals of molecules or rare-gas atoms the refractive index was 6 to 9% too high, partly because their relaxed cells are denser than the measured ones."}, "notes": ["Local fields, which are strong in a molecule or a molecular ion, would lower the index most along its bonds, and can halve the birefringence, though they hardly changed a carbonate's.", "The onsets rest on HSE06's gap, which is too narrow in such crystals, and leave out excitons, which lower a real edge and so take back much of that error, or reverse it. In our two tests, that gap lay 0.3 and 0.4 eV above the measured edge of absorption.", "Coordinates of k are in the reciprocal axes of the conventional cell."], "caution": "Some of these results are doubtful; see the notes after them.", "structure": {"cell": {"a": 9.629, "b": 14.853, "c": 9.802, "beta": 112.91}, "sites": [["C", "8f", 0.0036, 0.0953, 0.4741], ["C", "8f", 0.0877, 0.0591, 0.9494], ["C", "8f", 0.0983, 0.0305, 0.4288], ["C", "8f", 0.1228, 0.3771, 0.4214], ["C", "8f", 0.1236, 0.3574, 0.6759], ["C", "8f", 0.2167, 0.3613, 0.5834], ["H", "8f", 0.0423, 0.3222, 0.3802], ["H", "8f", 0.0602, 0.4402, 0.407], ["H", "8f", 0.0445, 0.3014, 0.6379], ["H", "8f", 0.0593, 0.4196, 0.6635], ["H", "8f", 0.191, 0.3799, 0.3548], ["H", "8f", 0.1939, 0.3472, 0.7926], ["H", "8f", 0.2126, 0.1982, 0.3993], ["O", "8f", 0, 0.1747, 0.4415], ["O", "8f", 0.1816, 0.0603, 0.3581], ["Cl", "8f", 0.1898, 0.1354, 0.8949]], "relaxed_in": "r²SCAN+rVV10", "starting_structure": "a measured one from the Crystallography Open Database"}, "values": {"refractive_index_at_long_wavelengths": 1.74, "electronic_permittivity": 3.04, "refractive_index_at_589_nm": 1.83, "refractive_index_at_589_nm_by_polarisation": {"at 53° from c": 1.54, "at 30° from a": 1.76, "along b": 2.14}, "birefringence_at_long_wavelengths": 0.45, "birefringence_at_589_nm": 0.604, "abbe_number": null, "onset_of_direct_absorption_at_1_per_μm_eV": 2.96, "onset_above_band_gap_eV": 0.49, "onset_of_direct_absorption_at_10_per_μm_eV": 3.03, "direct_absorption_at_589_nm_per_μm": 0, "efficiency_of_an_ideal_solar_cell_0.5_μm_thick_by_direct_absorption_percent": 5.9}, "ground_state": {"method": "r²SCAN+rVV10", "program": "dft", "energy_above_hull_meV_per_atom": 267, "magnetic_order": "none"}, "notes_on_the_results": {"notes": ["Every transition is moved up by 0.88 eV, which makes the least direct gap 2.48 eV, as in HSE06. That is also its band gap, to within 0.02 eV.", "The transition across r²SCAN+rVV10's least direct gap, at the zone-boundary point k = (0.5, 0.5, 0), is forbidden or nearly so: its Kane energy 2|p|²/m is under 0.01 eV. The first transition at that point whose mean Kane energy is 1 eV or more lies 1.16 eV higher.", "Direct absorption that is under 1 per μm, but can still matter in a thick piece, begins at the least direct gap of 2.48 eV.", "Some polarisation reaches 1 per μm at 2.59 eV, but from 4.05 to 4.43 eV none does, and only at 4.70 eV do they all. The first polarisation lies at 10° from c and the last nearly perpendicular to the ab plane, 22° apart. In between, the strongest absorption falls back to 0.00 per μm, at 4.05 eV.", "Up to 9 eV, the mean ε₂, smoothed by 0.1 eV, has 5 peaks, of which the lowest in energy and the most prominent are 1.4 at 3.2 eV, 5.0 at 3.7 eV, 3.6 at 5.7 eV and 1.5 at 7.5 eV.", "The mean index rises by 0.1090 from 656 to 486 nm, for an Abbe number of 7.6, which doesn't count, since the crystal absorbs at or near those wavelengths.", "Sunlight (AM1.5G) offers 6.5 mA/cm² above the band gap of 2.47 eV, of which a film 500 nm thick on a mirror, with no reflection at its front, absorbs 3.0. With only the radiative loss of a perfect absorber with that gap, a film's efficiency would be 5.9%.", "A weaker band lies below the main absorption, and the onset at 1 per μm may be either's.", "The remaining notes are on the crystal's structure and ground state.", "Its volume ends 8% smaller and its cell's a ends 6% shorter than in the measured structure from which it began. The calculation leaves out thermal and zero-point expansion.", "In our tests on crystals of molecules, so narrow a gap in r²SCAN+rVV10 was typically 25 to 40% narrower than HSE06's, which may itself be too narrow."]}, "run_times": {"this_property": ["HSE06 single point with band energies (64 atoms, 3×3×3 k-mesh, bands at 7 k-points): 24 s on 32 vCPUs (AMD EPYC).", "r²SCAN+rVV10 single point with independent-particle optics, 2 runs (64 atoms, 30 k-points): 27 s (1 k-point for the optics, 83 empty bands) and 4.2 min (156 empty bands, k·p interpolation between the k-points) on 16 vCPUs (AMD EPYC).", "Together these used 87 vCPU-minutes."]}}